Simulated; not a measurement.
{"formula": "Mn2CrTe4", "space_group": "Imma", "property": "orbital make-up of the electronic states", "method": {"name": "r²SCAN+rVV10, with Löwdin's projections of the states", "program": "our DFT code", "known_error": "In our tests on 61 crystals, our DFT code and VASP agreed within 0.05 eV on a centre and 1 point on a share nine times in ten, but another choice of orbitals often changes a share by 10 to 60% of itself, and typically moves a centre by 0.1 eV, or by 0.3 for an early metal's d and 0.7 for a metal's p."}, "notes": ["Our DFT code projects the states on free atoms' orbitals, made orthogonal by Löwdin's method, and our own script averages over energy, so counts and shares are approximate.", "A shell's centre is the mean energy of the middle 80% of its filled states, over all its element's atoms, and its marks are the means around their 10% and 90% points. Its count includes its share of the bonds, so a formally empty shell has one too.", "Energies are from the Fermi level, and states are counted down to −12 eV, or −17 for Cr 3d, Te 5s and Te 5p. A shell may have gaps between its marks, so its centre is a mean and needn't be a level. Weight in a distant band can pull a mark far out, and the centre too.", "Densities of states are of both spins, and are converged to about 5%, except beside narrow peaks and in dips. Those at the Fermi level are averaged over about 0.1 eV, so beside a steep edge they take in its tail.", "The rest of the states lies in shells that aren't named, such as most elements' outer s, or in no orbital, as between the atoms. Most metals' empty p shells aren't projected on, so their neighbours' counts and shares take in part of that weight.", "These states are calculated without spin–orbit coupling, which would split Te 5p.", "The remaining notes are on the crystal's structure and ground state.", "r²SCAN+rVV10 can give a metal moments that are too large, or that the real one lacks, and can choose the wrong order."], "caution": "The crystal's structure or ground state is in some doubt; see the notes after the results.", "values": {"filled_shells": {"Mn 3d": {"electrons_per_atom": 5.4, "centre_eV": -3.76, "lower_mark_eV": -4.8, "upper_mark_eV": -2.1}, "Cr 3d": {"electrons_per_atom": 4.8, "centre_eV": -2.31, "lower_mark_eV": -4.3, "upper_mark_eV": -1.1}, "Te 5s": {"electrons_per_atom": 1.8, "centre_eV": -11.51, "lower_mark_eV": -12.3, "upper_mark_eV": -8.8}, "Te 5p": {"electrons_per_atom": 4.6, "centre_eV": -3.12, "lower_mark_eV": -5.2, "upper_mark_eV": -1.0}}, "states_at_the_fermi_level_per_eV_per_atom": 0.33, "mean_states_per_eV_per_atom_in_ranges_from_the_fermi_level": {"−1.5 to 0 eV": 0.43, "−0.3 to 0 eV": 0.35, "0 to 0.3 eV": 0.31, "0 to 1.5 eV": 0.52}, "shares_at_the_fermi_level_percent": {"Te 5p": 62, "Cr 3d": 18, "Mn 3d": 11, "Te 5s": 3, "the rest": 6}, "states_at_the_fermi_level_per_eV_per_atom_of_its_element": {"Mn 3d": 0.13, "Cr 3d": 0.42, "Te 5s": 0.015, "Te 5p": 0.36}}, "structure": {"cell": {"a": 7.969, "b": 8.003, "c": 11.215}, "sites": [["Mn", "4a", 0, 0, 0], ["Mn", "4c", 0.25, 0.25, 0.25], ["Cr", "4b", 0, 0, 0.5], ["Te", "8h", 0, 0.0097, 0.2512], ["Te", "8i", 0.2451, 0.25, 0.5007]], "relaxed_in": "r²SCAN+rVV10", "starting_structure": "a calculated one from the Alexandria database"}, "ground_state": {"method": "r²SCAN+rVV10", "program": "our DFT code", "energy_above_hull_meV_per_atom": 53, "magnetic_order": "ferromagnetic"}, "notes_on_the_results": {"notes": ["Within 1.5 eV of the Fermi level the density of states, per eV and atom and averaged over about 0.1 eV, is highest (1.14) at the upper end of that range. Within 1.5 eV of the Fermi level it is lowest (0.30) at +0.15 eV.", "The remaining notes are on the crystal's structure and ground state.", "Another structure of this formula, one built by analogy in space group C2/m, lies 24 meV per atom below the crystal."]}, "run_times": {"this_property": ["Our DFT code, r²SCAN+rVV10 single point with density of states (14 atoms, 7×7×7 k-mesh, 12×12×12 k-mesh for the density of states, spin-polarised): 4.5 min on 16 vCPUs (Intel Xeon)."]}}